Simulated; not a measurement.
{"formula": "HfSiO4", "space_group": "I4_1/amd", "property": "core-level shift in X-ray photoemission", "of": {"line": "Si 2p", "reference": "silicon, in space group 227"}, "method": {"name": "r²SCAN without spin–orbit coupling, with a core electron taken out of one atom in a supercell of 48 atoms, and the valence electrons relaxed (ΔSCF). Our own script subtracts the reference crystal's result", "program": "VASP 6.6.1, with our DFT code and pydefect 0.10.1 for a charged supercell's images", "known_error": "In our tests on 16 lines of oxides with a gap, 11 shifts were 0.4 to 1.5 eV above the measured ones, by 1.1 on average, and the others, which were Ti's and those of the narrow-gap Bi₂O₂Se, were up to 0.8 below them."}, "notes": ["The hole leaves the supercell charged. The screening part includes a correction of +0.70 eV for its periodic images, with the electrons' permittivity of 3.6 to 3.8 that our DFT code gives in r²SCAN.", "Where Si is bonded to oxygen or fluorine, as here, its line is less sure than usual. In our tests on oxides, a second code's shifts differed from VASP's by 0.3 to 0.5 eV.", "Counted from the valence band's top, as the known error's measurements of such crystals are too, a shift tells as much of that top as of the atom's charge. Counted from the Fermi level, as most spectra are, the line would lie higher by up to that top's real distance from the conduction band. The top is r²SCAN's, whose error differs between kinds of state, so a small shift between two crystals with unlike tops may be the functional's.", "The reference is counted from its valence band's top, so the shift is higher than it would be from its Fermi level, by up to its gap. The reference's hole is corrected for its periodic images, and that is subtracted with it.", "A positive shift is a higher binding energy than the reference's. The initial-state part is from the level's depth in the ground state, and the screening part is positive where the hole is screened less well than in the reference. Satellites, vibrations and surfaces are left out.", "The level's depth is from the crystal's own cell, and the screening part from two runs of the supercell with the same settings, with the hole and without. There the hole's atom is a species of its own, and the others may have softer PAW files.", "The reference was calculated at its measured structure.", "The remaining notes are on the crystal's structure and ground state.", "The gap in r²SCAN is typically 20 to 30% too narrow, by our tests."], "structure": {"origin_choice": 2, "cell": {"a": 6.582, "c": 5.971}, "sites": [["Hf", "4a", 0, 0.75, 0.125], ["Si", "4b", 0, 0.25, 0.375], ["O", "16h", 0, 0.0654, 0.1949]], "relaxed_in": "r²SCAN", "starting_structure": "a measured one from the Crystallography Open Database"}, "values": {"binding_energy_from_the_valence_band_top_eV": 99.19, "binding_energy_shift_eV": 0.4, "initial_state_part_eV": -1.63, "screening_part_eV": 2.04, "counted_from": "the valence band's top", "reference_counted_from": "the valence band's top"}, "ground_state": {"method": "r²SCAN", "program": "our DFT code", "energy_above_hull_meV_per_atom": 0, "magnetic_order": "none"}, "run_times": {"this_property": ["Our DFT code, r²SCAN DFPT permittivity and Born charges with their ground state, 2 runs: 3 s (2 atoms, 9×9×9 k-mesh, 9×9×9 k-mesh for the density and further k-points of its own for the field's response) and 12 s (12 atoms, 4×4×4 k-mesh, 4×4×4 k-mesh for the density and further k-points of its own for the field's response) on 4 vCPUs (AMD EPYC).", "pydefect, image-charge correction, 2 runs: 2 to 3 s each on 4 vCPUs.", "Its runs, timed or not, include those on its reference."]}}